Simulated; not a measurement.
{"formula": "BiGeTe3", "space_group": "C2/m", "property": "plasma frequency and Fermi velocity", "method": {"name": "r²SCAN+rVV10", "program": "The DFT code and BoltzTraP2 26.3.1", "known_error": "In our tests on 28 metals, its plasma frequencies missed the measured ones by 13% in the median and were mostly too high, most of all in the magnets Fe and FeSn, at 1.7 and 2.6 times the measured."}, "notes": ["BoltzTraP2 interpolated the bands from 11965 irreducible k-points. The sums over the Fermi surface are at 300 K, without spin–orbit coupling. The plasma frequency is Drude's, unscreened. All electrons are taken to have one mean free path λ, which isn't calculated. Correlations that make electrons heavier are left out."], "caution": "Some of these results are doubtful; see the notes after them.", "values": {"plasma_frequency_eV": 0.64, "rms_fermi_velocity_1e5_m_per_s": 3.54, "resistivity_times_mean_free_path_1e-16_ohm_m2": 489, "lowest_plasma_frequency_eV": 0.38, "highest_plasma_frequency_eV": 0.96, "resistivity_times_mean_free_path_along_best_axis_1e-16_ohm_m2": 249, "resistivity_times_mean_free_path_along_worst_axis_1e-16_ohm_m2": null}, "structure": {"cell": {"a": 24.239, "b": 4.328, "c": 6.132, "beta": 93.43}, "sites": [["Bi", "4i", 0.1145, 0, 0.1841], ["Ge", "4i", 0.3049, 0, 0.2999], ["Te", "4i", 0.1154, 0, 0.6958], ["Te", "4i", 0.2918, 0, 0.7552], ["Te", "4i", 0.4795, 0, 0.7852]], "relaxed_in": "r²SCAN+rVV10", "starting_structure": "a calculated one from the Alexandria database"}, "ground_state": {"method": "r²SCAN+rVV10", "program": "dft", "energy_above_hull_meV_per_atom": 86, "magnetic_order": "none"}, "notes_on_the_results": {"notes": ["The plasma frequency is 0.96 eV at 9° from the normal to the ab plane, 0.40 at 9° from a and 0.38 along b, with a root mean square of 0.64.", "The resistivity times λ is 249 × 10⁻¹⁶ Ω m² at 10° from the normal to the ab plane, 885 at 10° from a and 1000 along b, with a harmonic mean of 489. A product of over 999 isn't given as a value, since it is only rough, and the k-mesh's noise can make it far too low.", "In this method it has few carriers, whose number rests on a slight overlap of the bands, so these figures are only rough.", "The remaining notes are on the crystal's structure and ground state.", "The crystal lies 86 meV per atom above another structure of this formula, one built by analogy with a form of SnGeTe₃, in space group P-31m.", "The ground state's bands, in r²SCAN+rVV10, touch or overlap only slightly, and that functional can close a real gap.", "Spin–orbit coupling takes the ground state's density of states at the Fermi level from 0.05 to 0.08 per eV per atom."]}, "run_times": {"this_property": ["r²SCAN+rVV10 single point with band energies, 19 runs (10 atoms, 64 k-points): from 11 s (bands at 82 k-points) to 74 s (bands at 1,709 k-points) on 16 vCPUs (AMD EPYC), summing to 14 min.", "BoltzTraP2, band interpolation and Boltzmann transport, 4 runs (10 atoms, 5 bands): from 2 s (82 irreducible k-points) to 6 s (1,334 irreducible k-points) on 4 vCPUs (AMD EPYC), summing to 14 s.", "BoltzTraP2, band interpolation and Boltzmann transport, 2 runs (10 atoms, 5 bands): 53 s (4,058 irreducible k-points) and 7.0 min (11,965 irreducible k-points) on 32 vCPUs (AMD EPYC).", "Together these used 8.0 vCPU-hours."]}}